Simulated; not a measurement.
{"formula": "MgRh2Pt", "space_group": "Imma", "property": "electric field gradients and quadrupole couplings", "method": {"name": "r²SCAN", "program": "dft", "known_error": "These runs use's own PAW data, which differ from the ground state's."}, "notes": ["The gradients are for atoms at rest. Vzz is the tensor's principal value of largest size. A coupling is the size of eQVzz/h, for the isotope's tabulated quadrupole moment Q (Stone, IAEA, INDC(NDS)-0833, 2021). A site's number counts its element's sites in the structure's order.", "Spin–orbit coupling is left out, which can move the gradients at and beside Pt. In our tests it moved some heavy elements' by next to nothing, and Bi's in Bi₂Se₃ by over half.", "We haven't compared a gradient at Pt with measurement, so the known error doesn't cover it."], "caution": "Some of these results are doubtful; see the notes after them.", "values": {"sites": {"Mg": {"Vzz_1e21_V_per_m2": 1.05, "asymmetry": 0.05, "isotope": "25Mg", "quadrupole_coupling_size_MHz": 5.08, "highest_NQR_line_MHz": 1.52}, "Rh1": {"Vzz_1e21_V_per_m2": -3.39, "asymmetry": 0.77}, "Rh2": {"Vzz_1e21_V_per_m2": 4.62, "asymmetry": 0.0}, "Pt": {"Vzz_1e21_V_per_m2": 10.1, "asymmetry": 0.08, "Vzz_axis": "at 34° to its shortest bond (to Mg)"}}}, "structure": {"cell": {"a": 5.546, "b": 7.589, "c": 5.497}, "sites": [["Mg", "4c", 0.25, 0.25, 0.25], ["Rh", "4a", 0, 0, 0], ["Rh", "4d", 0.25, 0.25, 0.75], ["Pt", "4b", 0, 0, 0.5]], "relaxed_in": "r²SCAN", "starting_structure": "a calculated one from the Alexandria database"}, "ground_state": {"method": "r²SCAN", "program": "dft", "energy_above_hull_meV_per_atom": 59, "magnetic_order": "none"}, "notes_on_the_results": {"notes": ["At Pt, a coarser mesh of k-points changes the gradient by 5%.", "Among the atoms of Pt, Vzz lies along 2 different directions.", "By Löwdin's projections in the DFT code, Pt's d orbitals hold 9.07 electrons, and dxy + dx²−y² − (dxz + dyz)/2 − dz² is −0.19, with z along the axis of Vzz. These counts move charge from anions to cations, so they compare only between sites with like neighbours, and to about 0.03 electron. A positive imbalance makes Vzz more positive, but uneven p orbitals, which aren't counted, often outweigh it.", "The gradient at Pt is what is left of large parts that cancel.", "At Mg, Rh1 and Rh2, a coarser mesh of k-points may change the gradient by up to a quarter, or by 0.04 × 10²¹ V/m² where it is small."]}, "run_times": {"this_property": ["r²SCAN single point with electric field gradients (8 atoms, 15×15×15 k-mesh): 2.2 min on 4 vCPUs (Intel Xeon).", "r²SCAN single point with electric field gradients on a coarser k-mesh as a check (8 atoms, 1,536 k-points): 75 s on 4 vCPUs (Intel Xeon).", "r²SCAN single point (8 atoms, 9×9×9 k-mesh): 56 s on 4 vCPUs (Intel Xeon).", "Together these used 18 vCPU-minutes."]}}